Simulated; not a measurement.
{"formula": "Na4CaCl6", "space_group": "Cmcm", "property": "band gap", "method": {"name": "HSE06, without phonons or spin–orbit coupling, but for the values that name the coupling", "program": "dft"}, "structure": {"cell": {"a": 3.869, "b": 13.062, "c": 19.964}, "sites": [["Na", "8f", 0, 0.094, 0.1274], ["Na", "8f", 0, 0.36, 0.0401], ["Ca", "4c", 0, 0.845, 0.25], ["Cl", "4a", 0, 0, 0], ["Cl", "4c", 0, 0.1961, 0.25], ["Cl", "8f", 0, 0.2718, 0.5874], ["Cl", "8f", 0, 0.4451, 0.167]], "relaxed_in": "r²SCAN", "starting_structure": "a calculated one from the Alexandria database"}, "values": {"band_gap_eV": 6.41, "gap_type": "direct", "valence_top_at": "Γ", "conduction_bottom_at": "Γ", "least_direct_gap_eV": 6.41, "band_gap_with_spin_orbit_eV": 6.39}, "ground_state": {"method": "r²SCAN", "program": "dft", "energy_above_hull_meV_per_atom": 18, "band_gap_eV": 5.59, "magnetic_order": "none"}, "notes_on_the_results": {"notes": ["The gap with spin–orbit coupling is HSE06's, less the 0.02 eV that the coupling takes from the gap in r²SCAN on this structure."], "on_the_method": {"known_error": "In our tests on 19 halides to which it gave over 6 eV, HSE06 was 2 eV narrower than the measured gap on average."}}, "run_times": {"this_property": ["HSE06 single point with band energies (22 atoms, 15 k-points, bands at 6 k-points): 19 s on 16 vCPUs (AMD EPYC).", "r²SCAN+SOC single point with band energies (22 atoms, 24 k-points, with a search for the band edges over many further k-points): 29 s on 16 vCPUs (Intel Xeon).", "Together these used 13 vCPU-minutes.", "Of these, the runs added for a study of the band edges with spin–orbit coupling (methods run: r²SCAN+SOC) used 7.7 vCPU-minutes.", "A calculation may also rest on runs that weren't added for it."]}}